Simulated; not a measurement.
{"formula": "Ca2Fe2O5", "space_group": "Pnma", "property": "the elastic constants, and the bulk, shear and Young's moduli", "method": {"name": "small strains, starting from the crystal as relaxed in r²SCAN+D3", "program": "our DFT code", "run_in": "r²SCAN+D3", "as_run": ["Our DFT code strained the relaxed crystal, in r²SCAN+D3."], "in_general": "The cell is strained slightly along each independent direction, its atoms are relaxed, and the elastic constants are read from the stresses, in the ground state's own method and magnetic order. The moduli are Hill's means for a dense polycrystal at 0 K. They say how a perfect crystal gives at first, and nothing of when it yields or breaks. Our DFT code, VASP or ABINIT gives the forces and stresses, and our own scripts fit the constants to them. Outside our DFT code they also relax the atoms, and they correct VASP's stress for its cutoff."}, "notes": ["Our DFT code strained the relaxed crystal, in r²SCAN+D3."], "structure": {"cell": {"a": 5.406, "b": 14.637, "c": 5.559}, "sites": [["Ca", "8d", 0.0255, 0.1084, 0.4789], ["Fe", "4a", 0, 0, 0], ["Fe", "4c", 0.054, 0.25, 0.9362], ["O", "4c", 0.3995, 0.25, 0.8718], ["O", "8d", 0.0277, 0.6404, 0.9246], ["O", "8d", 0.2312, 0.5176, 0.2685]], "relaxed_in": "r²SCAN+D3", "starting_structure": "a measured one from the Crystallography Open Database"}, "values": {"bulk_modulus_in_GPa": 141, "shear_modulus_in_GPa": 59, "Young's_modulus_in_GPa": 155}, "notes_on_the_results": {"notes": ["Elastic constants in GPa (atoms relaxed under strains of about 1%, x along a and y in the plane of a and b): C₁₁ = 211, C₁₂ = 97.1, C₁₃ = 98.9, C₂₂ = 210, C₂₃ = 113, C₃₃ = 229, C₄₄ = 67.6, C₅₅ = 51.3, C₆₆ = 64.4.", "A polycrystal, by Hill's mean: bulk modulus 141 GPa, shear modulus 59.1 GPa, Young's modulus 155 GPa, Poisson's ratio 0.32."]}, "run_times": {"this_calculation": ["Our DFT code, r²SCAN+D3 relaxation in a fixed cell for the elastic constants, 7 runs (36 atoms, 50 k-points, spin-polarised): from 2.4 min (5 steps) to 5.3 min (6 steps) on 16 vCPUs, summing to 24 min."]}}